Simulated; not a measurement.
{"formula": "CaAuF6", "space_group": "P-1", "property": "effective masses", "method": {"name": "r²SCAN without spin–orbit coupling or phonons, as the bare bands' conductivity masses, averaged over each edge's carriers at 300 K", "program": "The DFT code and BoltzTraP2 26.3.1"}, "notes": ["A carrier's mass is the harmonic mean over directions.", "The distance to the next band is the least at one k-point, among the states within 0.1 eV of the edge.", "Spin–orbit coupling on its heavy atoms can change the masses markedly.", "The moments are held in their order, which a real crystal may have lost at 300 K. Another order, even of nearly the same energy, can halve or double a heavy mass.", "Values are capped at 50 mₑ. A heavier mass is only rough, and the interpolation's noise can make it far too light.", "The remaining notes are on the crystal's structure and ground state.", "r²SCAN can choose the wrong magnetic order, or give one to a crystal that really has none."], "caution": "Some of these results are doubtful; see the notes after them.", "values": {"electron_mass_mₑ": 8.9, "electron_masses_by_direction_mₑ": {"at 2° from [111]": 3.3, "at 4° from [11−1]": 35, "at 17° from [1−10]": "over 50"}, "electron_density_of_states_mass_mₑ": 14, "effective_density_of_conduction_states_at_300_K_per_cm3": 1.3e+21, "distance_to_the_next_conduction_band_of_its_spin_eV": 0.4, "hole_mass_mₑ": 2.6, "hole_masses_by_direction_mₑ": {"along [111]": 0.9, "at 10° from [11−1]": 35, "at 19° from [1−10]": "over 50"}, "hole_density_of_states_mass_mₑ": 11, "effective_density_of_valence_states_at_300_K_per_cm3": 8.6e+20, "distance_to_the_next_valence_band_of_its_spin_eV": 1.03}, "structure": {"cell": {"a": 4.226, "b": 5.304, "c": 5.633, "alpha": 96.79, "beta": 111.68, "gamma": 101.35}, "sites": [["Ca", "1a", 0, 0, 0], ["Au", "1g", 0, 0.5, 0.5], ["F", "2i", 0.0726, 0.6804, 0.2379], ["F", "2i", 0.2576, 0.2537, 0.4405], ["F", "2i", 0.3823, 0.7904, 0.8485]], "relaxed_in": "r²SCAN", "starting_structure": "a calculated one from the Alexandria database"}, "ground_state": {"method": "r²SCAN", "program": "dft", "energy_above_hull_meV_per_atom": 67, "magnetic_order": "antiferromagnetic"}, "notes_on_the_results": {"notes": ["Electrons: 3.31 mₑ at 2° from [111], 34.6 at 4° from [11−1] and 180 at 17° from [1−10], with a harmonic mean of 8.91. Their density-of-states mass, with all bands and valleys, is 13.9 mₑ. At the edge's own wavevector, the next band of its spin lies 0.56 eV higher. Among the states within 0.1 eV of the edge, that vertical distance falls to about 0.40 eV.", "Holes: 0.90 mₑ along [111], 35.4 at 10° from [11−1] and 220 at 19° from [1−10], with a harmonic mean of 2.63. Their density-of-states mass, with all bands and valleys, is 10.5 mₑ. At the edge's own wavevector, the next band of its spin lies 1.27 eV lower. Among the states within 0.1 eV of the edge, that vertical distance falls to about 1.03 eV.", "The gap of these bands, 1.14 eV, is well under HSE06's, 2.48, so their edges may be other states than the real ones, or have other shapes.", "The magnetic cell is twice as large as the crystal's primitive cell. That folds the bands, so the next band can be the same one, brought from another wavevector.", "The remaining notes are on the crystal's structure and ground state.", "The crystal's relaxation began in space group R-3 with 8 atoms in the primitive cell, and didn't keep that symmetry.", "Without a U, the gap in r²SCAN of a compound with moments on an open d shell can be several times too narrow."], "on_the_method": {"known_error": "We have no test on magnets or on bands as narrow as its electrons', whose masses depend strongly on the functional, and whose real carriers often hop as small polarons."}}, "run_times": {"this_property": ["r²SCAN single point with band energies, 6 runs (16 atoms, 192 k-points, spin-polarised): from 14 s (bands at 1 k-point) to 41 s (bands at 320 k-points) on 16 vCPUs (AMD EPYC), summing to 3.0 min.", "BoltzTraP2, band interpolation and Boltzmann transport (16 atoms, 6 bands, 679 irreducible k-points): 19 s on 4 vCPUs (AMD EPYC).", "Together these used 49 vCPU-minutes."]}}